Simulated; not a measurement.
{"formula": "ZnSiO3", "space_group": "C2/c", "property": "Bader charges", "method": {"name": "r²SCAN, with Bader's analysis of the density", "program": "our DFT code", "known_error": "In our tests on over 100 crystals, our DFT code's and VASP's mean charges of an element differed by 0.01 e in the median, and by about 0.3 e at most, in perchlorates, where our DFT code's match a calculation with all the electrons."}, "notes": ["Sites are numbered by element in the order of the structure's list, and are given only where an element's atoms differ by 0.05 e or more.", "A Bader charge is not an oxidation state: in a salt it's usually smaller, and in an alloy it also counts how the atoms share the space.", "Our own script averages the atoms' charges, and gives any maximum of the density on a bond between two like atoms of a non-metal or metalloid to those atoms.", "The remaining notes are on the crystal's structure and ground state.", "The measured crystal that matches it was made under high pressure, and may be only metastable at normal pressure.", "The gap in r²SCAN is typically 20 to 30% too narrow, by our tests."], "values": {"mean_charges_e": {"Zn": 1.39, "Si": 3.33, "O": -1.58}, "charges_of_unlike_sites_e": {"O1": -1.51, "O2": -1.52, "O3": -1.69}, "mean_basin_volumes_Å3": {"Zn": 9.8, "Si": 2.8, "O": 14.3}}, "structure": {"cell": {"a": 9.8, "b": 9.205, "c": 5.294, "beta": 111.73}, "sites": [["Zn", "4e", 0, 0.109, 0.25], ["Zn", "4e", 0, 0.7661, 0.25], ["Si", "8f", 0.1976, 0.4154, 0.2334], ["O", "8f", 0.1207, 0.2606, 0.1253], ["O", "8f", 0.1231, 0.0865, 0.644], ["O", "8f", 0.1448, 0.4735, 0.4737]], "relaxed_in": "r²SCAN", "starting_structure": "a measured one from the Crystallography Open Database"}, "ground_state": {"method": "r²SCAN", "program": "our DFT code", "energy_above_hull_meV_per_atom": 28, "magnetic_order": "none"}, "run_times": {"this_property": ["Our DFT code, r²SCAN single point with Bader charges (20 atoms, 175 k-points): 12 s on 16 vCPUs (Intel Xeon)."]}}